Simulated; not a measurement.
{"formula": "NaHg2I5", "space_group": "P1", "property": "relaxed structure and formation energy", "method": {"name": "r²SCAN+rVV10", "program": "dft"}, "notes": ["A learned potential took the relaxation's first steps, and DFT finished it. No distortion of lower symmetry was looked for, except any that an order of spins or orbitals brings, so the crystal may be unstable against one.", "The values with spin–orbit coupling rest on a further run, with no atom moved. All the others leave it out.", "The hull is built from a list of measured and predicted phases of these elements, in the same method. Most of those were relaxed by a learned potential and then loosely by DFT, which in a few left the potential's cell as it was.", "A label such as Hg1 counts that element's sites, in the structure's order.", "The formation energy is relative to bcc Na, solid Hg and solid I₂.", "Our list of phases has no other structure of this formula, so none was compared.", "The gap of a halide in r²SCAN+rVV10 is typically 25 to 35% too narrow, by our tests.", "With spin–orbit coupling a gap in r²SCAN+rVV10 is usually too narrow, so it needn't be nearer the real one than the gap without."], "values": {"formation_energy_eV_per_atom": -0.571, "energy_above_hull_meV_per_atom": 46, "cohesive_energy_eV_per_atom": 1.81, "band_gap_eV": 1.93, "gap_is_direct": true, "least_direct_gap_eV": 1.93, "density_g_per_cm3": 5.55, "volume_Å3_per_atom": 39.59, "magnetic_order": "none", "formation_energy_with_spin_orbit_eV_per_atom": -0.568, "band_gap_with_spin_orbit_eV": 1.65, "least_direct_gap_with_spin_orbit_eV": 1.65, "dimensions_of_bonding": 3, "is_polar": true, "nearest_neighbours_Å": {"Hg–I": 2.7, "Na–I": 3.06}, "neighbours": {"Na": "6 I at 3.06 to 3.46 Å [NaI₆ octahedron, uneven bonds, angles 80 to 99°]", "Hg1 and Hg2": "4 I at 2.70 to 3.06 Å [HgI₄, with angles of 96 to 127°]", "I1": "1 Hg at 2.70 Å and 1 Na at 3.06 Å", "I2": "1 Hg at 2.76 Å and 2 Na at 3.08 and 3.23 Å", "I3 and I4": "2 Hg at 2.79 to 3.03 Å and 1 Na at 3.24 to 3.46 Å", "I5": "2 Hg at 2.72 and 3.06 Å and 1 Na at 3.21 Å"}, "shortest_distances_of_other_pairs_Å": {"Na–Hg": 3.53}, "lowest_mixture_of_other_formulas": [{"formula": "HgI2", "space_group": "Cmc2_1", "share_of_atoms": 0.75, "formation_energy_eV_per_atom": -0.332, "structure_is_from": "the Materials Project"}, {"formula": "NaI", "space_group": "Fm-3m", "share_of_atoms": 0.25, "formation_energy_eV_per_atom": -1.472, "structure_is_from": "the Materials Project"}], "energy_above_that_mixture_meV_per_atom": 46}, "structure": {"cell": {"a": 6.301, "b": 7.615, "c": 7.722, "alpha": 80.69, "beta": 68.72, "gamma": 66.56}, "sites": [["Na", "1a", 0, 0, 0], ["Hg", "1a", 0.4003, 0.1738, 0.3209], ["Hg", "1a", 0.5963, 0.5953, 0.5157], ["I", "1a", 0.206, 0.61, 0.8211], ["I", "1a", 0.4812, 0.0208, -0.0081], ["I", "1a", 0.635, 0.4493, 0.1854], ["I", "1a", 0.8163, 0.8667, 0.431], ["I", "1a", 0.9894, 0.2504, 0.6248]], "relaxed_in": "r²SCAN+rVV10", "before_relaxation": {"source": "a calculated one from the Alexandria database", "space_group": "P1", "cell": {"a": 6.544, "b": 7.845, "c": 8.12, "alpha": 81.77, "beta": 67.68, "gamma": 67.36}, "sites": [["Na", "1a", 0, 0, 0], ["Hg", "1a", 0.3939, 0.1491, 0.3359], ["Hg", "1a", 0.5964, 0.5713, 0.5249], ["I", "1a", 0.2078, 0.6115, 0.8289], ["I", "1a", 0.475, 0.0147, 0.0085], ["I", "1a", 0.6232, 0.4274, 0.2102], ["I", "1a", 0.788, 0.8585, 0.434], ["I", "1a", 0.9804, 0.2509, 0.6301]]}}, "notes_on_the_results": {"notes": ["Through its 6 I, Na shares a face with 1 Hg, and corners with 2 Na (Na–I–Na 174°) and 6 Hg. Through its 4 I, Hg1 shares a face with 1 Na, and corners with 2 Na and 3 Hg (Hg–I–Hg 94 to 106°). Through its 4 I, Hg2 shares corners with 4 Na and 3 Hg (Hg–I–Hg 94 to 106°).", "No moments survive from a start with parallel spins.", "The band gap is direct, at Γ."], "on_the_method": {"known_error": "On compounds with a large volume per atom in our tests, it missed measured formation enthalpies by 0.06 eV per atom and volumes by 1.7% on average. Its competing phases and elements may have used any of our builds. Put on one zero, their energies agreed within 0.13 meV per atom in nine of ten, but about one magnetic run in fifty ended in another state."}}, "run_times": {"relaxation_and_ground_state": ["The learned potential PET-MAD, first guess at the structure, which DFT may not use (8 atoms): 16 s on 4 vCPUs (AMD EPYC).", "r²SCAN+rVV10 single point, 2 runs (8 atoms): 15 s (24 k-points) and 42 s (36 k-points, spin-polarised) on 4 vCPUs (Intel Xeon).", "r²SCAN+rVV10 relaxation, 2 runs (8 atoms): 27 s (36 k-points, 9 steps) and 39 s (140 k-points, 2 steps) on 16 vCPUs (Intel Xeon).", "r²SCAN+rVV10 single point with band energies (8 atoms, 36 k-points, bands at 154 k-points): 19 s on 16 vCPUs (Intel Xeon).", "r²SCAN+rVV10 single point with band energies (8 atoms, 36 k-points, bands at 7 k-points): 24 s on 4 vCPUs (Intel Xeon).", "r²SCAN+rVV10+SOC single point with band energies, 2 runs (8 atoms, 24 k-points): 23 s (with a search for the band edges over many further k-points) and 36 s (bands at 12 k-points) on 16 vCPUs (Intel Xeon).", "Together these used 45 vCPU-minutes."]}}